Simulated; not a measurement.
{"formula": "Y2Ni3Ge2", "space_group": "C2/m", "property": "orbital make-up of the electronic states", "method": {"name": "r²SCAN, with Löwdin's projections of the states", "program": "our DFT code", "known_error": "In our tests on 61 crystals, our DFT code and VASP agreed within 0.05 eV on a centre and 1 point on a share nine times in ten, but another choice of orbitals often changes a share by 10 to 60% of itself, and typically moves a centre by 0.1 eV, or by 0.3 for an early metal's d and 0.7 for a metal's p."}, "notes": ["Our DFT code projects the states on free atoms' orbitals, made orthogonal by Löwdin's method, and our own script averages over energy, so counts and shares are approximate.", "A shell's centre is the mean energy of the middle 80% of its filled states, over all its element's atoms, and its marks are the means around their 10% and 90% points. Its count includes its share of the bonds, so a formally empty shell has one too.", "Energies are from the Fermi level, and states are counted down to −12 eV, or −17 for Y 4d, Ge 4s and Ge 4p. A shell may have gaps between its marks, so its centre is a mean and needn't be a level. Weight in a distant band can pull a mark far out, and the centre too.", "Densities of states are of both spins, and are converged to about 5%, except beside narrow peaks and in dips. Those at the Fermi level are averaged over about 0.1 eV, so beside a steep edge they take in its tail.", "The rest of the states lies in shells that aren't named, such as most elements' outer s, or in no orbital, as between the atoms. Most metals' empty p shells aren't projected on, so their neighbours' counts and shares take in part of that weight.", "The d shell of Y is wide enough to take in part of the neighbours' states, so its weight in the filled states and at the Fermi level can be too high."], "values": {"filled_shells": {"Y 4d": {"electrons_per_atom": 2.2, "centre_eV": -2.33, "lower_mark_eV": -6.8, "upper_mark_eV": -0.4}, "Ni 3d": {"electrons_per_atom": 8.9, "centre_eV": -1.81, "lower_mark_eV": -3.1, "upper_mark_eV": -0.8}, "Ge 4s": {"electrons_per_atom": 1.4, "centre_eV": -9.15, "lower_mark_eV": -10.4, "upper_mark_eV": -5.1}, "Ge 4p": {"electrons_per_atom": 3.2, "centre_eV": -3.24, "lower_mark_eV": -5.3, "upper_mark_eV": -0.7}}, "states_at_the_fermi_level_per_eV_per_atom": 0.53, "mean_states_per_eV_per_atom_in_ranges_from_the_fermi_level": {"−1.5 to 0 eV": 1.27, "−0.3 to 0 eV": 0.68, "0 to 0.3 eV": 0.55, "0 to 1.5 eV": 0.48}, "shares_at_the_fermi_level_percent": {"Ni 3d": 40, "Y 4d": 30, "Ge 4p": 19, "Ge 4s": 1, "the rest": 9}, "states_at_the_fermi_level_per_eV_per_atom_of_its_element": {"Y 4d": 0.56, "Ni 3d": 0.5, "Ge 4s": 0.018, "Ge 4p": 0.36}}, "structure": {"cell": {"a": 10.181, "b": 3.831, "c": 6.567, "beta": 114.91}, "sites": [["Y", "4i", 0.3665, 0, 0.2418], ["Ni", "2a", 0, 0, 0], ["Ni", "4i", 0.1181, 0, 0.4277], ["Ge", "4i", 0.3514, 0, 0.769]], "relaxed_in": "r²SCAN", "starting_structure": "a calculated one from the Alexandria database"}, "ground_state": {"method": "r²SCAN", "program": "our DFT code", "energy_above_hull_meV_per_atom": 106, "magnetic_order": "none"}, "notes_on_the_results": {"notes": ["Within 1.5 eV of the Fermi level the density of states, per eV and atom and averaged over about 0.1 eV, is highest (2.35) at −1.40 eV. It stays above half of that from −2.68 to −0.83 eV, which reaches beyond those 1.5 eV. Within 1.5 eV of the Fermi level it is lowest (0.37) at +0.70 eV."]}, "run_times": {"this_property": ["Our DFT code, r²SCAN single point with density of states (7 atoms, 600 k-points, 3,971-point k-mesh for the density of states): 29 s on 16 vCPUs (AMD EPYC)."]}}